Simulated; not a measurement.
{"formula": "Mg3Ru3Ge2Si", "space_group": "P-62m", "property": "optical response and colour of a metal", "method": {"name": "r²SCAN", "program": "dft", "known_error": "In our tests on 21 metals, its reflectance near 633 nm missed the measured one by 4 percentage points in the median, but by 19 to 28 in copper, TiN and AuAl₂, and in an earlier test by 38 in VN."}, "notes": ["The spectrum is that of independent particles, without local fields or spin–orbit coupling. The free electrons' damping isn't calculated, but taken as 0.1 eV. The transitions between bands are smeared by 0.1 eV, and their lifetimes, which would smooth peaks and dips, are left out.", "A reflectance is a flat surface's at normal incidence, and the colour is that of its mirror reflection in daylight. They and ε are means over polarisations. The film is free-standing and has that mean ε, and the sunlight is AM1.5G. The sphere is far smaller than the wavelength, and a value for a range is a mean over photon energy.", "The lowest plasmon is taken as the first energy at which ε₁ rises through zero with an ε₂ under 2, or under 5 if that zero is sharp. The strongest peak of energy loss can lie far higher. Over 8 eV ε₁ often grazes zero, so the plasmon can be many eV wide, and another zero could have counted. Its energy hasn't been tested against measurement."], "values": {"unscreened_plasma_energy_of_free_electrons_eV": 2.95, "least_unscreened_plasma_energy_over_polarisations_eV": 2.19, "polarisation_of_plasmon_and_onset": "along c", "lowest_plasmon_eV": 18.77, "interband_onset_eV": null, "reflectance_percent": {"450 nm": 47, "550 nm": 47, "633 nm": 47, "650 nm": 47}, "permittivity_at_633_nm": {"ε1": 8.0, "ε2": 18}, "interband_ε2": {"0.5 eV": 55, "0.75 eV": 29, "1 eV": 17, "1.25 eV": 19, "1.5 eV": 13, "2 eV": 17, "3 eV": 19, "5 eV": 6.6}, "colour_CIELAB": {"L*": 74, "a*": 0, "b*": 0, "C*": 0}, "sunlight_absorbed_by_an_opaque_piece_percent": 50, "daylight_through_a_10_nm_film_percent": 24, "width_of_hyperbolic_range_eV": 0.0, "absorption_of_a_small_sphere_in_water_um2_per_um3": {"400 to 700 nm": 11, "700 to 1350 nm": 6.1}, "mean_interband_ε2_from_800_to_2500_nm": 25}, "structure": {"cell": {"a": 6.877, "c": 3.277}, "sites": [["Mg", "3f", 0.385, 0, 0], ["Ru", "3g", 0.7397, 0, 0.5], ["Ge", "2d", "1/3", "2/3", 0.5], ["Si", "1a", 0, 0, 0]], "relaxed_in": "r²SCAN", "starting_structure": "a guess, made by putting other elements into another crystal's structure, and relaxing or resizing it with learned potentials"}, "ground_state": {"method": "r²SCAN", "program": "dft", "energy_above_hull_meV_per_atom": 7, "magnetic_order": "none"}, "notes_on_the_results": {"notes": ["The free electrons' plasma energy is 2.95 eV (2.2 across c and 4.1 along c). The plasmon is given for light polarised along c, where the crystal conducts best. That polarisation's ε₁ first rises through zero at 1.34 eV, but with an ε₂ of 7.0 that is too damped to count as a plasmon. The lowest zero that is sharp, or has little loss, is the plasmon at 18.77 eV.", "Up to 8 eV, the mean ε₂ of the transitions between bands has a local peak of 22 at 3.2 eV. For light polarised along c, the ε₂ of the transitions between bands is already over 1 at 0.3 eV, the lowest energy that is looked at, so no onset is given. A clear window, in which it stays under 1 just above the plasmon, is looked for only where the plasmon lies under 5 eV.", "At 633 nm, by axis, ε is 7.2 + 21i across c and 9.6 + 11i along c. Depending on the polarisation, it reflects 51% across c and 39% along c, a contrast of 12 points.", "Between 0.5 and 5 eV, a small sphere of it in water absorbs with its most prominent peak at 1.31 eV, where its cross-section for each volume is 9.3 μm² per μm³ and ε is −1.0 + 7.1i for the polarisation that absorbs most. By 5 eV that cross-section has risen further, to 67. The sphere's plasmon needs ε₁ near −3.5 and a small ε₂.", "From 6.51 eV to 8 eV, the highest that is looked at, ε₁ is negative for one polarisation and positive for another, and that is the widest of several such stretches. But to count as hyperbolic it has to be larger in size than ε₂ in both, and no such range is 0.05 eV wide. Within that stretch it comes nearest at 7.84 eV, where ε is −2.0 + 5.5i across c and 2.2 + 6.2i along c."]}, "run_times": {"this_property": ["r²SCAN single point with independent-particle optics (9 atoms, 637 k-points, 114 bands, k·p interpolation between the k-points): 67 s on 4 vCPUs (AMD EPYC)."]}}